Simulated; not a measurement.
{"formula": "Y4Zn2InAl", "space_group": "R-3m", "property": "Bader charges", "method": {"name": "r²SCAN, with Bader's analysis of the density", "program": "our DFT code", "known_error": "In our tests on over 100 crystals, our DFT code's and VASP's mean charges of an element differed by 0.01 e in the median, and by about 0.3 e at most, in perchlorates, where our DFT code's match a calculation with all the electrons."}, "notes": ["A Bader charge is not an oxidation state: in a salt it's usually smaller, and in an alloy it also counts how the atoms share the space.", "Our own script averages the atoms' charges, and gives any maximum of the density on a bond between two like atoms of a non-metal or metalloid to those atoms.", "Electrons between the atoms, as in an electride, count as an atom's unless the density has a maximum there."], "structure": {"cell": {"a": 5.131, "c": 25.174}, "sites": [["Y", "6c", 0, 0, 0.1275], ["Y", "6c", 0, 0, 0.3776], ["Zn", "6c", 0, 0, 0.2492], ["In", "3a", 0, 0, 0], ["Al", "3b", 0, 0, 0.5]], "relaxed_in": "r²SCAN", "starting_structure": "a calculated one from the Alexandria database"}, "values": {"mean_charges_e": {"Y": 1.43, "Zn": -1.16, "In": -1.71, "Al": -1.69}, "mean_basin_volumes_Å3": {"Y": 17.9, "Zn": 26.4, "In": 35.1, "Al": 31.8}}, "ground_state": {"method": "r²SCAN", "program": "our DFT code", "energy_above_hull_meV_per_atom": 20, "magnetic_order": "none"}, "run_times": {"this_property": ["Our DFT code, r²SCAN single point with Bader charges (8 atoms, 500 k-points): 17 s on 4 vCPUs (AMD EPYC)."]}}